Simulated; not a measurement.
{"formula": "Pd3Bi2Sb2", "space_group": "C2/m", "property": "plasma frequency and Fermi velocity", "method": {"name": "r²SCAN", "program": "The DFT code and BoltzTraP2 26.3.1", "known_error": "In our tests on 28 metals, its plasma frequencies missed the measured ones by 13% in the median and were mostly too high, most of all in the magnets Fe and FeSn, at 1.7 and 2.6 times the measured."}, "notes": ["BoltzTraP2 interpolated the bands from 2635 irreducible k-points. The sums over the Fermi surface are at 300 K, without spin–orbit coupling. The plasma frequency is Drude's, unscreened. All electrons are taken to have one mean free path λ, which isn't calculated. Correlations that make electrons heavier are left out."], "structure": {"cell": {"a": 12.984, "b": 4.161, "c": 6.05, "beta": 92.12}, "sites": [["Pd", "2a", 0, 0, 0], ["Pd", "4i", 0.2688, 0, 0.345], ["Bi", "4i", 0.3528, 0, 0.9122], ["Sb", "4i", 0.1008, 0, 0.625]], "relaxed_in": "r²SCAN", "starting_structure": "a calculated one from the Alexandria database"}, "values": {"plasma_frequency_eV": 4.83, "rms_fermi_velocity_1e5_m_per_s": 7.27, "resistivity_times_mean_free_path_1e-16_ohm_m2": 16.0, "lowest_plasma_frequency_eV": 4.33, "highest_plasma_frequency_eV": 5.23, "resistivity_times_mean_free_path_along_best_axis_1e-16_ohm_m2": 13.7, "resistivity_times_mean_free_path_along_worst_axis_1e-16_ohm_m2": 20.0}, "ground_state": {"method": "r²SCAN", "program": "dft", "energy_above_hull_meV_per_atom": 89, "magnetic_order": "none"}, "notes_on_the_results": {"notes": ["The plasma frequency is 5.23 eV along b, 4.90 at 30° from [101] and 4.33 at 10° from [10−1], with a root mean square of 4.83. On their own k-mesh, these sums have 0.39 states per eV and atom at the Fermi level.", "The resistivity times λ is 13.7 × 10⁻¹⁶ Ω m² along b, 15.5 at 31° from [101] and 20.0 at 9° from [10−1], with a harmonic mean of 16.0."]}, "run_times": {"this_property": ["r²SCAN single point with band energies, 8 runs (7 atoms, 288 k-points): from 13 s (bands at 320 k-points) to 50 s (bands at 1,318 k-points) on 16 vCPUs, summing to 3.4 min.", "BoltzTraP2, band interpolation and Boltzmann transport, 4 runs (7 atoms, 6 bands): from 5 s (137 irreducible k-points) to 33 s (2,635 irreducible k-points) on 4 vCPUs (AMD EPYC), summing to 51 s.", "Together these used 58 vCPU-minutes."]}}